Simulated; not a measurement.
{"series": "the passivants of one O vacancy (at O109, a vacancy of O) in a stack of amorphous Al₂O₃ on amorphous InGaZn₄O₇, by the passivant", "what_changes": "the passivant", "about": "These values are gathered from the members' own records, and the series may have further members that aren't given here. A pair of members is compared in the methods that have both. The methods disagree on it if two put it in opposite orders, each by more than any stated margin, and it's otherwise too close to tell if one is within that margin. Signs are counted likewise. A percentage is null where the mean size is within the margin. Agreement between methods doesn't show that they're right.", "quantities": [{"quantity": "the binding energy against the free atoms or radicals, in eV, with the Fermi level at mid-gap in amorphous InGaZn₄O₇"}, {"quantity": "the energy that passivation takes up, in eV, with atoms exchanged with their elements and the Fermi level at mid-gap in amorphous InGaZn₄O₇"}, {"quantity": "the level +2/+1 with the passivant, in eV over the valence edge of amorphous InGaZn₄O₇", "methods_and_checks": ["Plane-wave PAW DFT, with waves that fade out about a cutoff of 510 eV and end at 561, the one k-point (¼, ¼, ¼) and 0.01 eV of Gaussian smearing. The meta-GGA r²SCAN and the screened hybrid HSE06 each relaxed all the atoms, at a fixed lattice. The learned potential PET-MAD proposed the forms. Each defect is in its lowest held charge, and a group such as OH is whole unless a note says otherwise. A layer's band edges are calculated apart, in the same functional on a k-mesh, and lined up by the potential at its inner atoms. They are the bulk material's, and lack a thin layer's confinement, though a monolayer's are those of the lone sheet. A crystal's have r²SCAN's shift from spin–orbit coupling, which nothing else has, and a glass's lie in the tails of its bands. Against 10 measured activation energies of H₂'s reaction with dangling bonds and of the H's loss, with zero-point terms, HSE06 was 0.35 eV off on average (16% of their size). That missed our marks, but beat predicting no change between like cases. The others' mean misses were: HISS 0.36 eV (17%), r²SCAN 0.39 eV (18%). At the Si and Ge of a channel, its barriers counted from H₂ in the gas were on average 0.33 eV too low (21%), and its energies to free an H atom 0.48 eV too high (18%). Some of the measured barriers count from H₂ dissolved in the oxide, which could move that first error by 0.1 eV (6%) either way. Those are all in Si, SiGe, SiC or SiO₂, and no other material's, passivant's or step's energy was checked. r²SCAN's anharmonic X–H stretches were on average 2.6% from 12 measured ones, some of them on free surfaces. That failed our check, as it did no better between like cases than predicting no change. Against 10 measured levels of dangling bonds at Si and SiC under SiO₂, HSE06 was 0.58 eV off on average (28% of the gap). That failed our check, as it did no better between like cases than predicting no change. On Si its +1/0 levels were on average 0.31 eV too low (28%), and its 0/−1 levels 0.13 eV too high (12%). On SiC those of a C adatom over a second-layer C, which may not be the measured centre, were 2.01 eV too high (62%). Against 46 measured levels of main-group defects in bulk crystals, placed in the middle of such stacks' channels, HSE06 gave a value for 43, and was 0.13 eV off on average (7% of the gap). That missed our marks, but beat predicting no change between like cases. Against 24 measured levels of transition metals placed likewise, HSE06 was 0.18 eV off on average (13% of the gap). That passed our check. Against 9 measured levels in insulators, which are less surely assigned, HSE06 gave a value for 7, and was 0.54 eV off on average (8% of the insulator's calculated gap), mostly too low. That missed our marks, but beat predicting no change between like cases. Against 36 measured valence offsets at insulators, HSE06 was 0.73 eV off on average (36% of their size), mostly too low. That missed our marks, but beat predicting no change between like cases. HSE06's isotropic hyperfine couplings were a median of 22% from 9 measured ones. That missed our marks, but beat predicting no change between like cases."], "members": [{"member": "2 H", "note": "In HSE06 these two charges are never the lowest together. In HSE06's charge +4 the passivant has left the vacancy's neighbours, and bonds only to O205 and O135. That charge's energies and levels are those of the open vacancy with the passivant beside it. Bare: In r²SCAN charge +2 lies 2.29 eV lower, by its relaxation alone, once the defect has moved to a site nearby, which isn't counted here. Bare: In HSE06's charge +2 the stack has rebonded well beyond the defect, and an atom over 5 Å away has moved by over 1 Å. Its energy and levels include that rearrangement. With the passivant: In r²SCAN charge +4 lies 0.72 eV lower, by its relaxation alone, once the defect has moved to a site nearby, which isn't counted here. With the passivant: In HSE06 these atoms have left their sites in the clean stack, by up to 1.9 Å: in charge +4, Al152, Al169 and Al189; in charge +2, Al152 and Al169; in charge 0, Al169. The energies and levels of such a charge include that rearrangement. With the passivant: In charge +4 and 0 the atoms ended in different forms in HSE06 and r²SCAN, so part of their difference is one of structure.", "HSE06": 4.32, "HISS": 5.0, "TASK": 3.57, "r²SCAN": 3.24}, {"member": "N", "note": "Bare: In r²SCAN charge +2 lies 2.29 eV lower, by its relaxation alone, once the defect has moved to a site nearby, which isn't counted here. Bare: In HSE06's charge +2 the stack has rebonded well beyond the defect, and an atom over 5 Å away has moved by over 1 Å. Its energy and levels include that rearrangement. With the passivant: In HSE06 the search found a lower electronic state for charge +3, whose energy is given without a relaxation of its own. With the passivant: In r²SCAN the search found a lower electronic state for charge +3, whose energy is given without a relaxation of its own. With the passivant: In HSE06 these atoms have left their sites in the clean stack, by up to 3.4 Å: in charge +3 and +2, O117 and O235. The energies and levels of such a charge include that rearrangement. With the passivant: In charge 0 the atoms ended in different forms in HSE06 and r²SCAN, so part of their difference is one of structure. ", "HSE06": 1.31, "HISS": 2.03, "TASK": 0.19, "r²SCAN": 0.36}], "agreement": {"margin": 0.05, "HISS against HSE06": {"on_each_member's_sign": {"agree": 2, "disagree": 0}, "on_each_pair's_order": {"agree": 1, "disagree": 0}, "mean_difference": 0.7, "mean_absolute_difference_as_percent_of_the_mean_size": 24.9, "mean_absolute_difference_in_changes_between_members_as_percent_of_their_mean_size": 1.3}, "TASK against HSE06": {"on_each_member's_sign": {"agree": 2, "disagree": 0}, "on_each_pair's_order": {"agree": 1, "disagree": 0}, "mean_difference": -0.935, "mean_absolute_difference_as_percent_of_the_mean_size": 33.2, "mean_absolute_difference_in_changes_between_members_as_percent_of_their_mean_size": 12.3}, "r²SCAN against HSE06": {"on_each_member's_sign": {"agree": 2, "disagree": 0}, "on_each_pair's_order": {"agree": 1, "disagree": 0}, "mean_difference": -1.02, "mean_absolute_difference_as_percent_of_the_mean_size": 36.1, "mean_absolute_difference_in_changes_between_members_as_percent_of_their_mean_size": 4.3}}}, {"quantity": "the level +1/0 with the passivant, in eV over the valence edge of amorphous InGaZn₄O₇", "methods_and_checks": ["Plane-wave PAW DFT, with waves that fade out about a cutoff of 510 eV and end at 561, the one k-point (¼, ¼, ¼) and 0.01 eV of Gaussian smearing. The meta-GGA r²SCAN and the screened hybrid HSE06 each relaxed all the atoms, at a fixed lattice. The learned potential PET-MAD proposed the forms. Each defect is in its lowest held charge, and a group such as OH is whole unless a note says otherwise. A layer's band edges are calculated apart, in the same functional on a k-mesh, and lined up by the potential at its inner atoms. They are the bulk material's, and lack a thin layer's confinement, though a monolayer's are those of the lone sheet. A crystal's have r²SCAN's shift from spin–orbit coupling, which nothing else has, and a glass's lie in the tails of its bands. Against 10 measured activation energies of H₂'s reaction with dangling bonds and of the H's loss, with zero-point terms, HSE06 was 0.35 eV off on average (16% of their size). That missed our marks, but beat predicting no change between like cases. The others' mean misses were: HISS 0.36 eV (17%), r²SCAN 0.39 eV (18%). At the Si and Ge of a channel, its barriers counted from H₂ in the gas were on average 0.33 eV too low (21%), and its energies to free an H atom 0.48 eV too high (18%). Some of the measured barriers count from H₂ dissolved in the oxide, which could move that first error by 0.1 eV (6%) either way. Those are all in Si, SiGe, SiC or SiO₂, and no other material's, passivant's or step's energy was checked. r²SCAN's anharmonic X–H stretches were on average 2.6% from 12 measured ones, some of them on free surfaces. That failed our check, as it did no better between like cases than predicting no change. Against 10 measured levels of dangling bonds at Si and SiC under SiO₂, HSE06 was 0.58 eV off on average (28% of the gap). That failed our check, as it did no better between like cases than predicting no change. On Si its +1/0 levels were on average 0.31 eV too low (28%), and its 0/−1 levels 0.13 eV too high (12%). On SiC those of a C adatom over a second-layer C, which may not be the measured centre, were 2.01 eV too high (62%). Against 46 measured levels of main-group defects in bulk crystals, placed in the middle of such stacks' channels, HSE06 gave a value for 43, and was 0.13 eV off on average (7% of the gap). That missed our marks, but beat predicting no change between like cases. Against 24 measured levels of transition metals placed likewise, HSE06 was 0.18 eV off on average (13% of the gap). That passed our check. Against 9 measured levels in insulators, which are less surely assigned, HSE06 gave a value for 7, and was 0.54 eV off on average (8% of the insulator's calculated gap), mostly too low. That missed our marks, but beat predicting no change between like cases. Against 36 measured valence offsets at insulators, HSE06 was 0.73 eV off on average (36% of their size), mostly too low. That missed our marks, but beat predicting no change between like cases. HSE06's isotropic hyperfine couplings were a median of 22% from 9 measured ones. That missed our marks, but beat predicting no change between like cases."], "members": [{"member": "2 H", "note": "In HSE06 these two charges are never the lowest together. In HSE06's charge +4 the passivant has left the vacancy's neighbours, and bonds only to O205 and O135. That charge's energies and levels are those of the open vacancy with the passivant beside it. Bare: In r²SCAN charge +2 lies 2.29 eV lower, by its relaxation alone, once the defect has moved to a site nearby, which isn't counted here. Bare: In HSE06's charge +2 the stack has rebonded well beyond the defect, and an atom over 5 Å away has moved by over 1 Å. Its energy and levels include that rearrangement. With the passivant: In r²SCAN charge +4 lies 0.72 eV lower, by its relaxation alone, once the defect has moved to a site nearby, which isn't counted here. With the passivant: In HSE06 these atoms have left their sites in the clean stack, by up to 1.9 Å: in charge +4, Al152, Al169 and Al189; in charge +2, Al152 and Al169; in charge 0, Al169. The energies and levels of such a charge include that rearrangement. With the passivant: In charge +4 and 0 the atoms ended in different forms in HSE06 and r²SCAN, so part of their difference is one of structure.", "HSE06": 1.5, "HISS": 1.95, "TASK": 0.77, "r²SCAN": 0.56}, {"member": "N", "note": "Bare: In r²SCAN charge +2 lies 2.29 eV lower, by its relaxation alone, once the defect has moved to a site nearby, which isn't counted here. Bare: In HSE06's charge +2 the stack has rebonded well beyond the defect, and an atom over 5 Å away has moved by over 1 Å. Its energy and levels include that rearrangement. With the passivant: In HSE06 the search found a lower electronic state for charge +3, whose energy is given without a relaxation of its own. With the passivant: In r²SCAN the search found a lower electronic state for charge +3, whose energy is given without a relaxation of its own. With the passivant: In HSE06 these atoms have left their sites in the clean stack, by up to 3.4 Å: in charge +3 and +2, O117 and O235. The energies and levels of such a charge include that rearrangement. With the passivant: In charge 0 the atoms ended in different forms in HSE06 and r²SCAN, so part of their difference is one of structure. ", "HSE06": 1.52, "HISS": 1.91, "TASK": 0.4, "r²SCAN": 0.41}], "agreement": {"margin": 0.05, "HISS against HSE06": {"on_each_member's_sign": {"agree": 2, "disagree": 0}, "on_each_pair's_order": {"agree": 0, "disagree": 0, "too_close_to_tell": 1}, "mean_difference": 0.42, "mean_absolute_difference_as_percent_of_the_mean_size": 27.8, "mean_absolute_difference_in_changes_between_members_as_percent_of_their_mean_size": null}, "TASK against HSE06": {"on_each_member's_sign": {"agree": 2, "disagree": 0}, "on_each_pair's_order": {"agree": 0, "disagree": 0, "too_close_to_tell": 1}, "mean_difference": -0.925, "mean_absolute_difference_as_percent_of_the_mean_size": 61.3, "mean_absolute_difference_in_changes_between_members_as_percent_of_their_mean_size": null}, "r²SCAN against HSE06": {"on_each_member's_sign": {"agree": 2, "disagree": 0}, "on_each_pair's_order": {"agree": 0, "disagree": 0, "too_close_to_tell": 1}, "mean_difference": -1.02, "mean_absolute_difference_as_percent_of_the_mean_size": 67.9, "mean_absolute_difference_in_changes_between_members_as_percent_of_their_mean_size": null}}}]}